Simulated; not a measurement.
{"formula": "Sc3Ni3Si", "space_group": "C2/m", "property": "optical response and colour of a metal", "method": {"name": "r²SCAN", "program": "dft", "known_error": "In our tests on 21 metals, its reflectance near 633 nm missed the measured one by 4 percentage points in the median, but by 19 to 28 in copper, TiN and AuAl₂, and in an earlier test by 38 in VN."}, "notes": ["The spectrum is that of independent particles, without local fields or spin–orbit coupling. The free electrons' damping isn't calculated, but taken as 0.1 eV. The transitions between bands are smeared by 0.1 eV, and their lifetimes, which would smooth peaks and dips, are left out.", "A reflectance is a flat surface's at normal incidence, and the colour is that of its mirror reflection in daylight. They and ε are means over polarisations. The film is free-standing and has that mean ε, and the sunlight is AM1.5G. The sphere is far smaller than the wavelength, and a value for a range is a mean over photon energy.", "The lowest plasmon is taken as the first energy at which ε₁ rises through zero with an ε₂ under 2, or under 5 if that zero is sharp. The strongest peak of energy loss can lie far higher. Over 8 eV ε₁ often grazes zero, so the plasmon can be many eV wide, and another zero could have counted. Its energy hasn't been tested against measurement."], "structure": {"cell": {"a": 9.417, "b": 3.706, "c": 13.477, "beta": 108.01}, "sites": [["Sc", "4i", 0.0164, 0, 0.3844], ["Sc", "4i", 0.1086, 0, 0.9244], ["Sc", "4i", 0.2424, 0, 0.226], ["Ni", "4i", 0.3438, 0, 0.4658], ["Ni", "4i", 0.3938, 0, 0.9252], ["Ni", "4i", 0.4664, 0, 0.7711], ["Si", "4i", 0.2707, 0, 0.6164]], "relaxed_in": "r²SCAN", "starting_structure": "a calculated one from the Alexandria database"}, "values": {"unscreened_plasma_energy_of_free_electrons_eV": 2.98, "least_unscreened_plasma_energy_over_polarisations_eV": 1.83, "polarisation_of_plasmon_and_onset": "in the direction in which the crystal conducts best", "lowest_plasmon_eV": 14.51, "interband_onset_eV": null, "reflectance_percent": {"450 nm": 50, "550 nm": 54, "633 nm": 57, "650 nm": 58}, "permittivity_at_633_nm": {"ε1": -3.6, "ε2": 19}, "interband_ε2": {"0.5 eV": 74, "0.75 eV": 49, "1 eV": 31, "1.25 eV": 31, "1.5 eV": 26, "2 eV": 18, "3 eV": 12, "5 eV": 6.3}, "plasmonic_quality_−ε1/ε2_at_633_nm": 0.19, "colour_CIELAB": {"L*": 79, "a*": 1, "b*": 5, "C*": 5}, "sunlight_absorbed_by_an_opaque_piece_percent": 41, "daylight_through_a_10_nm_film_percent": 27, "width_of_hyperbolic_range_eV": 0.0, "absorption_of_a_small_sphere_in_water_um2_per_um3": {"400 to 700 nm": 18, "700 to 1350 nm": 5.2}, "mean_interband_ε2_from_800_to_2500_nm": 39}, "ground_state": {"method": "r²SCAN", "program": "dft", "energy_above_hull_meV_per_atom": 77, "magnetic_order": "none"}, "notes_on_the_results": {"notes": ["The free electrons' plasma energy is 2.98 eV (4.1 along b, 2.5 nearly perpendicular to the ab plane and 1.8 at 7° from a). The plasmon is given for light polarised in the direction in which the crystal conducts best. With the transitions between bands, the lowest plasmon lies at 14.51 eV, where that polarisation's ε₁ rises through zero and ε₂, with the free electrons' part, is 0.65.", "For light polarised in the direction in which the crystal conducts best, the ε₂ of the transitions between bands is already over 1 at 0.3 eV, the lowest energy that is looked at, so no onset is given. A clear window, in which it stays under 1 just above the plasmon, is looked for only where the plasmon lies under 5 eV.", "At 633 nm, depending on the polarisation, the reflectance runs from 54 to 59%, a contrast of 5 points.", "The absorption of a small sphere of it in water has no strong, clear peak between 0.5 and 5 eV, but rises to 77 μm² per μm³ by 5 eV. The sphere's plasmon needs ε₁ near −3.5 and a small ε₂.", "From 0.31 eV to 1.37 eV, ε₁ is negative for one polarisation and positive for another, and that is the widest of several such stretches. But to count as hyperbolic it has to be larger in size than ε₂ in both, and no such range is 0.05 eV wide. Within that stretch it comes nearest at 1.04 eV, where ε is −15 + 24i along b and 16 + 35i at 12° from a."]}, "run_times": {"this_property": ["r²SCAN single point with independent-particle optics (14 atoms, 288 k-points, 144-point k-mesh for the optics, 222 bands, k·p interpolation between the k-points): 73 s on 16 vCPUs (AMD EPYC)."]}}